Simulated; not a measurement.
{"formula": "CsAgMgBr4", "space_group": "P2_1/m", "property": "effective masses", "method": {"name": "r²SCAN+rVV10 without spin–orbit coupling or phonons, as the bare bands' conductivity masses, averaged over each edge's carriers at 300 K", "program": "The DFT code and BoltzTraP2 26.3.1", "known_error": "In our tests against HSE06 with spin–orbit coupling, r²SCAN's mean masses were 8% off for the electrons of 12 semiconductors and 13% off for the holes of nine, which were mostly too light."}, "notes": ["A carrier's mass is the harmonic mean over directions.", "The distance to the next band is the least at one k-point, among the states within 0.1 eV of the edge.", "Values are capped at 50 mₑ. A heavier mass is only rough, and the interpolation's noise can make it far too light.", "Coordinates of k are in the reciprocal axes of the conventional cell.", "The remaining notes are on the crystal's structure and ground state.", "r²SCAN+rVV10 puts Cu's and Ag's filled d levels too high, so such a compound's gap is typically 1 to 2 eV too narrow, and can close."], "caution": "The crystal's structure or ground state is in some doubt; see the notes after the results.", "values": {"electron_mass_mₑ": 0.36, "electron_masses_by_direction_mₑ": {"along b": 0.34, "at 19° from [10−1]": 0.35, "at 8° from [101]": 0.38}, "electron_density_of_states_mass_mₑ": 0.35, "effective_density_of_conduction_states_at_300_K_per_cm3": 5.2e+18, "conduction_bottom_at": "Γ", "distance_to_the_next_conduction_band_eV": 0.79, "hole_mass_mₑ": 1.8, "hole_masses_by_direction_mₑ": {"along b": 0.6, "at 12° from the normal to the bc plane": "over 50", "at 12° from c": "over 50"}, "hole_density_of_states_mass_mₑ": 6.4, "effective_density_of_valence_states_at_300_K_per_cm3": 4.1e+20, "valence_top_at": "zone-boundary point k = (0.5, 0, 0)", "distance_to_the_next_valence_band_eV": 0.24}, "structure": {"cell": {"a": 6.48, "b": 7.488, "c": 10.178, "beta": 113.72}, "sites": [["Cs", "2e", 0.1549, 0.25, 0.422], ["Ag", "2e", 0.3449, 0.25, 0.9797], ["Mg", "2e", 0.6752, 0.25, 0.8149], ["Br", "2e", 0.7732, 0.25, 0.6038], ["Br", "2e", 0.9923, 0.25, 0.0516], ["Br", "4f", 0.402, -0.0009, 0.7894]], "relaxed_in": "r²SCAN+rVV10", "starting_structure": "a calculated one from the Alexandria database"}, "ground_state": {"method": "r²SCAN+rVV10", "program": "dft", "energy_above_hull_meV_per_atom": 72, "magnetic_order": "none"}, "notes_on_the_results": {"notes": ["Holes, whose edge lies at the zone-boundary point k = (0.5, 0, 0): 0.60 mₑ along b, 180 at 12° from the normal to the bc plane and 260 at 12° from c, with a harmonic mean of 1.79. Their density-of-states mass, with all bands and valleys, is 6.42 mₑ. At the edge's own wavevector, the next band lies 0.40 eV lower. Among the states within 0.1 eV of the edge, that vertical distance falls to about 0.24 eV.", "The remaining notes are on the crystal's structure and ground state.", "The crystal's relaxation moved far from the starting structure."]}, "run_times": {"this_property": ["r²SCAN+rVV10 single point with band energies, 6 runs (14 atoms, 24 k-points): from 8 s (bands at 44 k-points) to 25 s (bands at 320 k-points) on 16 vCPUs (Intel Xeon), summing to 1.7 min.", "BoltzTraP2, band interpolation and Boltzmann transport (14 atoms, 4 bands, 497 irreducible k-points): 12 s on 4 vCPUs (AMD EPYC).", "Together these used 27 vCPU-minutes."]}}